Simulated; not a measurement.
{"formula": "CuCrO2", "space_group": "R-3m", "property": "a calculation that gave no result", "of": "the optical frequencies, with the atoms that move in each", "method": {"name": "lattice dynamics at Γ, starting from the crystal as relaxed in revTPSS", "program": "VASP 6.6.1", "in_general": "The harmonic frequencies at the zone centre of the primitive cell are calculated in the ground state's own method and magnetic order, for a metal or an insulator. They leave out the longitudinal shift, anharmonicity and the rest of the zone, so they can't show that a crystal is stable. Against 15 or more crystals' measurements, r²SCAN's and HSE06's highest frequency was typically 2 or 3% off, more if soft. Our DFT code gives the force constants, or VASP the forces on displaced atoms, from which our own scripts take them. The scripts impose the crystal's symmetry and the acoustic sum rule, and find the modes."}, "notes": ["Its times may leave out other runs that it had begun."], "structure": {"cell": {"a": 2.928, "c": 17.342}, "sites": [["Cu", "3a", 0, 0, 0], ["Cr", "3b", 0, 0, 0.5], ["O", "6c", 0, 0, 0.1067]], "relaxed_in": "revTPSS", "starting_structure": "a measured one from the Crystallography Open Database"}, "notes_on_the_results": {"notes": ["The electrons settled in another magnetic state."]}, "run_times": {"this_calculation": ["VASP, revTPSS forces in one displaced cell for Γ phonons, 4 runs (16 atoms, 90 k-points, spin-polarised): 9.4 to 24 min each on 16 vCPUs (AMD EPYC), summing to 55 min."]}}